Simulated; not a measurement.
{"formula": "MnRh", "space_group": "Pm-3m", "property": "surface energy and work function", "of": {"face": "(1 1 1)", "terminations": ["Rh, with Mn at 0.88 Å beneath it as cut", "Mn, with Rh at 0.87 Å beneath it as cut"]}, "method": {"name": "r²SCAN on a slab", "program": "dft", "known_error": "In our r²SCAN tests on four faces of Fe and Ni, work functions were 0.25 to 1.0 eV too low, and Fe's mean surface energy matched measurement; other magnets' are untested."}, "notes": ["Those differ slightly, which adds to the error of any difference between the runs, and can by itself fail a check.", "The slab was started in the crystal's magnetic order, and no other was tried at the face.", "The surface stress is rough: in our test on one face of a metal, it went from 0.8 to 1.9 N/m with the mesh and the thickness.", "The moments are sizes, for each element's outermost atoms, however deep those lie. Each is within a sphere whose radius is about 0.4 of its atom's shortest bond, so a change in that bond at the face changes the value by that alone.", "The cut breaks 37.6 Mn–Rh (2.63 Å), 18.8 Mn–Mn (3.04 Å) and 18.8 Rh–Rh (3.03 Å) bonds per nm², for the two new faces together.", "The slab's two sides differ, so its energy and stress are their means, and any pair of numbers is in the order of the terminations.", "The slab is bare and stoichiometric. A learned potential (PET-OMat) chose its cut and starting positions, from which r²SCAN relaxed it, with its middle held. A reconstruction may have been missed, and no other thickness was tried.", "The remaining notes are on the crystal's structure and ground state.", "r²SCAN can give a metal moments that are too large, or that the real one lacks, and can choose the wrong order.", "r²SCAN's large moments on Mn made several metals' volumes over 5% too large in our tests."], "caution": "The crystal's structure or ground state is in some doubt; see the notes after the results.", "values": {"mean_surface_energy_J_per_m2": 2.34, "work_function_eV": [4.38, 3.95], "mean_tensile_surface_stress_averaged_over_directions_N_per_m": 1.5, "outer_atoms_move_out_from_slab_middle_A": [{"Rh": -0.24}, {"Mn": -0.05}], "moment_within_spheres_of_topmost_atoms_μB": [{"Mn": 3.91}, {"Mn": 4.2}], "their_moment_within_spheres_in_the_crystal_μB": [{"Mn": 3.9}, {"Mn": 3.9}]}, "structure": {"cell": {"a": 3.034}, "sites": [["Mn", "1a", 0, 0, 0], ["Rh", "1b", 0.5, 0.5, 0.5]], "relaxed_in": "r²SCAN", "starting_structure": "a measured one from the Crystallography Open Database", "slab": {"atoms": 16, "thickness_A": 14.0, "surface_cell": {"a": 4.29, "b": 4.29, "gamma": 120.0}}}, "ground_state": {"method": "r²SCAN", "program": "dft", "energy_above_hull_meV_per_atom": 0, "magnetic_order": "antiferromagnetic", "kind_of_order_is_decided_in_this_method": false}, "notes_on_the_results": {"notes": ["Another cut of this face gives 2.25 J/m².", "The remaining notes are on the crystal's structure and ground state.", "The magnetic order is undecided, since the lowest states are too close to rank with confidence."]}, "run_times": {"this_property": ["The learned potential PET-OMat, first guess at the structure, which DFT may not use (8 atoms): 11 s on 4 vCPUs (AMD EPYC).", "The learned potential PET-OMat, screening and relaxations of candidate slabs, 3 runs (at most 96 atoms): from 19 s (1 face) to 40 s (7 faces) on 16 vCPUs (Intel Xeon), summing to 79 s.", "r²SCAN relaxation in a fixed cell, 4 runs (spin-polarised, cell with vacuum): from 27 s (16 atoms, 81 k-points, 4 steps) to 2.1 min (32 atoms, 45 k-points, 4 steps) on 16 vCPUs (AMD EPYC), summing to 5.7 min.", "r²SCAN single point, 6 runs (spin-polarised): from 34 s (8 atoms, 1,690 k-points) to 3.1 min (32 atoms, 91 k-points, cell with vacuum) on 16 vCPUs (AMD EPYC), summing to 11 min.", "r²SCAN single point, 2 runs (spin-polarised, cell with vacuum): 67 s (16 atoms, 169 k-points) and 5.3 min (32 atoms, 104 k-points) on 16 vCPUs (AMD EPYC).", "Together these used 6.5 vCPU-hours.", "These runs were for 4 cuts of its faces together."]}}